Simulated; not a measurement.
{"formula": "C7H7Cl2CuNO", "space_group": "P-1", "property": "magnetic ground state among collinear orders", "method": {"name": "r²SCAN+rVV10", "program": "dft", "known_error": "On insulators without a U in our tests, it told rightly whether a magnet has a net moment or is an antiferromagnet in 124 of 135, missed measured ordered moments by 0.4 μB on average, and gave an order to 9 of 22 that really have none. Its competing phases and elements may have used any of our builds. Put on one zero, their energies agreed within 0.13 meV per atom in nine of ten, but about one magnetic run in fifty ended in another state."}, "notes": ["The moments are spins alone, and a site's is that within a sphere whose radius is about 0.4 of its atom's shortest bond.", "A label such as Cl1 counts that element's sites, in the structure's order.", "r²SCAN binds monovalent Cu in oxides too weakly against divalent Cu and the metal, by about 0.1 eV for each Cu atom in our test against measurement. So it makes Cu₂O unstable against CuO and Cu, though the real one is stable. r²SCAN binds monovalent Cu in halides too weakly against divalent Cu and the metal, by 0.3 to 0.5 eV for each Cu atom in our tests against measurement. So it makes the real CuCl, CuBr and CuI unstable, and halides with less Cu too stable.", "Without a U, the gap in r²SCAN+rVV10 of a compound with moments on an open d shell can be several times too narrow."], "caution": "Some of these results are doubtful; see the notes after them.", "structure": {"cell": {"a": 7.668, "b": 7.87, "c": 8.222, "alpha": 103.22, "beta": 112.06, "gamma": 105.14}, "sites": [["N", "2i", 0.1069, 0.3345, 0.2019], ["H", "2i", 0.0761, 0.3308, 0.7847], ["H", "2i", 0.2169, 0.1025, 0.6561], ["H", "2i", 0.2474, 0.9482, 0.328], ["H", "2i", 0.2963, 0.5024, 0.1289], ["H", "2i", 0.3319, 0.045, 0.092], ["H", "2i", 0.3539, 0.9544, 0.6617], ["H", "2i", 0.3792, 0.1015, 0.8766], ["Cu", "2i", 0.2635, 0.4655, 0.4812], ["C", "2i", 0.0311, 0.284, 0.8821], ["C", "2i", 0.0663, 0.8161, 0.8576], ["C", "2i", 0.0977, 0.8548, 0.7014], ["C", "2i", 0.1468, 0.8691, 0.1793], ["C", "2i", 0.1556, 0.3823, 0.0749], ["C", "2i", 0.1961, 0.9223, 0.047], ["C", "2i", 0.2737, 0.0139, 0.7297], ["O", "2i", 0.0358, 0.2499, 0.4615], ["Cl", "2i", 0.3553, 0.6062, 0.7852], ["Cl", "2i", 0.4821, 0.7161, 0.4741]], "relaxed_in": "r²SCAN+rVV10", "starting_structure": "a measured one from the Crystallography Open Database"}, "values": {"magnetic_order": "ferromagnetic", "kind_of_order_is_decided_in_this_method": false, "net_moment_μB_per_formula_unit": 1.0, "magnetisation_T": 0.056, "site_moments_μB": {"N": 0.05, "Cu": 0.62, "O": 0.05, "Cl1": 0.08, "Cl2": 0.09}, "list_of_orders": [{"order": "spins opposed in none of the Cu–Cu pairs at 3.41 Å, all at 4.33 Å, all at 7.53 Å and all at 7.64 Å", "energy_meV_per_magnetic_atom": -0.1}, {"order": "spins opposed in none of the Cu–Cu pairs at 3.41 Å, none at 4.33 Å, all at 7.53 Å and none at 7.64 Å", "energy_meV_per_magnetic_atom": -0.1}, {"order": "spins opposed in none of the Cu–Cu pairs at 3.41 Å, all at 4.33 Å, none at 7.53 Å and none at 7.64 Å", "energy_meV_per_magnetic_atom": -0.1}, {"order": "spins opposed in none of the Cu–Cu pairs at 3.41 Å, none at 4.33 Å, none at 7.53 Å and all at 7.64 Å", "energy_meV_per_magnetic_atom": -0.1}, {"order": "parallel spins", "energy_meV_per_magnetic_atom": 0}, {"order": "spins opposed in all of the Cu–Cu pairs at 3.41 Å, all at 4.33 Å, none at 7.53 Å and all at 7.64 Å", "energy_meV_per_magnetic_atom": 0.5}]}, "ground_state": {"method": "r²SCAN+rVV10", "program": "dft", "energy_above_hull_meV_per_atom": 213}, "notes_on_the_results": {"notes": ["By their coarse meshes of k-points, the list's energies can be several meV off.", "The lowest orders that were compared lie within 1 meV per magnetic atom of each other, so in this method the crystal would order only below about 10 K, if at all, unless other pairs of spins couple more strongly.", "Its volume ends 6% smaller than in the measured structure from which it began. The calculation leaves out thermal and zero-point expansion.", "The magnetic order is undecided, since the lowest states are too close to rank with confidence. One of them has opposed spins and no net moment, and the values are for another.", "No state is clearly lower than this one, of those found from 17 collinear starts. The list's distances and energies, per Cu, are from rougher runs with fewer k-points, on the structure relaxed from parallel spins. With the full k-points, and relaxed only where that promised a gain, the best other state lies 0.1 meV per Cu lower. That is so slight that parallel spins are shown by convention. The gap depends on the order: in r²SCAN+rVV10 and on the same k-points, another state, with opposed spins and no net moment, has a gap that is 0.05 eV wider. The list leaves out further states, from −0.1 up."]}}